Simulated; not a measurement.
{"material": "rutile TiO₂ with 2 Lu for Ti and 1 O vacancy in 8 formula units, in the lowest arrangement found, stress-free", "wanted": "its permittivity, soft modes and gap, as a capacitor's dielectric", "series": ["rutile TiO₂ with 2 M for Ti and 1 O vacancy in 8 formula units, in the lowest arrangement found, stress-free: M changes", "rutile TiO₂ with n times 2 Lu for Ti and 1 O vacancy, in the lowest arrangement found, stress-free: the share changes"], "method": "Plane-wave PAW DFT in VASP 6.6.1 (a patched build, r10 and r13), at 0 K and without spin, in a neutral periodic cell, Ti₆Lu₂O₁₅. It has a cutoff of 600 eV, mostly the GW potentials, a correction for Pulay stress, and 16 k-points, moved a quarter of a step off Γ. The 4f shell of Lu is held in the core. The learned potential PET-MAD relaxed all 16 distinct arrangements of the added and missing atoms. It then searched for distortions from 190 shaken starts, and PBEsol relaxed its lowest minimum. The arrangements had two searches, of which the second and longer favoured symmetric ones, and replaced the first only if PBEsol put it 3 meV per formula unit lower. As the cell repeats, its added Lu atoms form endless sheets of sites under 4.7 Å apart. Each functional relaxed the atoms and the lattice itself, and went on downhill wherever a vibration at Γ was unstable, alone or with a strain, whose stiffness was taken from the learned potential. So only distortions with this cell's period were tried. Force constants are by central differences: along all 66 directions in PBEsol, and along the soft and polar ones (11 in r²SCAN+rVV10 and 11 in the LDA) in the others, with PBEsol's between the rest. Optical permittivities and Born charges are by perturbation theory, which VASP doesn't have for meta-GGAs. So each permittivity that is labelled r²SCAN+rVV10 has that functional's structure and forces, but PBEsol's optical part and Born charges on that structure. For fields of 1 MV/cm, the atoms are relaxed at fixed strain under the field's forces on their zero-field Born charges, with the symmetry that the field leaves. Gaps are on a finer mesh through Γ. A hybrid's is for the r²SCAN+rVV10 structure, as PBEsol's gap there plus the hybrid's change from it on a coarse mesh. The dielectric-dependent hybrid is PBE0 with its share of exact exchange set to 1 over PBEsol's mean optical permittivity there.", "definitions": "Permittivities are relative and at fixed strain, for one domain with classical ions at 0 K, and have no part from moving walls, hopping defects or carriers. a, b and c are the conventional axes of the ideal rutile structure, as this cell deforms them. Where it shears them, values along a, b and c are along the three perpendicular directions that lie nearest to them. A mean is a third of the trace. A numerical range is for every force constant being 0.1 eV/Å² stiffer or softer, and a permittivity is given as over a value where a direction that carries a dipole is too flat to resolve. The permittivity between two fields is the change in electric displacement over the change in field, each applied to the relaxed cell. An axis's soft mode is the lowest transverse vibration that gives at least a tenth of the ions' permittivity along it, or else the one that gives most. Where several give about a tenth, a slight change in the forces can change which that is. A negative frequency is an imaginary one. A polar distortion is one that allows a polarisation which the ions on their ideal sites wouldn't, and may be only a dopant's off-centring. Shifts are from the nearest ideal sites, less the anions' mean shift. Their polarisation has no part from the electrons, and includes that of the atoms that move around a dopant or vacancy, which isn't ferroelectricity. Space groups hold within 0.012 Å, and coordinations are Hoppe's effective ones. A cell's framework is the bonds of the cations on Ti's sites, up to 1.3 times each one's mean length. The cell counts as its phase while it keeps most of the ideal framework's bonds, gains few others, and keeps roughly its shape, so it may be tilted, distorted, or rebuilt around a dopant.", "known_errors": ["Against measurements, where the first method is judged by marks that were set beforehand. In these checks alone, a cell with any polar distortion counts as having a 1/ε of 0, since none of the measured crystals is ferroelectric.", "1/ε of rutile, anatase, SnO₂ and GeO₂ at room temperature, in r²SCAN+rVV10, PBEsol and the LDA: 7 values are off by a mean 27%, 31% and 21%, or with signs −23%, −31% and −19% (mark 20%). That misses.", "1/ε of rutile, titanates and BaZrO₃ under 50 K, in r²SCAN+rVV10, PBEsol and the LDA: 6 values are off by a mean 32%, 49% and 31%, or with signs −27%, −49% and −2.7% (mark 20%). That misses.", "1/ε between undoped oxides or their axes, in r²SCAN+rVV10, PBEsol and the LDA: 20 changes are off by 23%, 24% and 26% of their mean size (mark 50%); the sign is right in 20, 20 and 20 of 20 (mark 80%). That passes. Scored again afterwards, with each polar cell's own permittivity: 20 changes are off by 24%, 26% and 26% of their mean size; the sign is right in 20, 19 and 20 of 20.", "1/ε with doping or alloying, in rutile, perovskites and MgO, where Al in rutile has only a sign, in r²SCAN+rVV10, PBEsol and the LDA: 7 changes are off by 132%, 122% and 136% of their mean size (mark 50%); the sign is right in 8, 5 and 7 of 10 (mark 80%). That misses. Scored again afterwards, with each polar cell's own permittivity: 7 changes are off by 62%, 72% and 63% of their mean size; the sign is right in 8, 6 and 7 of 10.", "SrTiO₃'s permittivity between ±1 MV/cm at room temperature, from a fit that is probably extrapolated, and which of two directions in rutile a field lowers more, in r²SCAN+rVV10, PBEsol and the LDA: 1 value is off by 39%, 54% and 17%, or with signs 39%, 54% and 17% (mark 30%); the sign is right in 1, 1 and 1 of 1 (mark 100%). That misses.", "Undoped oxides' soft modes at room temperature, in r²SCAN+rVV10, PBEsol and the LDA: 11 values are off by a mean 17%, 27% and 15%, or with signs −14%, −27% and −9% (mark 15%). That misses.", "Undoped oxides' lattice constants at room temperature, in r²SCAN+rVV10, PBEsol and the LDA: 12 values are off by a mean 0.2%, 0.3% and 1.2%, or with signs −0.2%, −0.3% and −1.2% (mark 0.5%). That passes.", "Undoped oxides' optical permittivity, which for the first method is PBEsol's on its structure, in r²SCAN+rVV10, PBEsol and the LDA: 7 values are off by a mean 15%, 16% and 15%, or with signs 15%, 16% and 15% (mark 10%). That misses.", "Undoped oxides' gaps, mostly optical ones, in HSE06, the dielectric-dependent hybrid, r²SCAN+rVV10, PBEsol and the LDA: 18 values are off by a mean 8%, 6%, 29%, 42% and 40%, or with signs −2.6%, 3.0%, −29%, −42% and −40% (mark 10%); 11 changes are off by 38%, 20%, 38%, 48% and 43% of their mean size (mark 50%); the sign is right in 10, 11, 10, 9 and 10 of 11 (mark 80%). That passes.", "Undoped rutile TiO₂ is much too soft here. Its permittivity in r²SCAN+rVV10 is about 270 along a and 440 along c, against a measured 90 and 167 at room temperature, and 115 and 251 at 4 K (Samara and Peercy). So it probably turns polar too readily with strain or dopants. In PBEsol even the stress-free crystal distorts, by its vibration at (½, ½, ¼), which the real one doesn't.", "A ferroelectric cell's permittivity is that of one frozen domain. So a dopant or strain that makes it more polar can lower it here, and yet raise it at room temperature, by bringing the Curie point nearer. No such permittivity has a check against measurements.", "A finer k-mesh moved a soft mode's force constant by up to 0.1 eV/Å² in rutile, anatase and SrTiO₃, which is about 3% of a permittivity of 100, and 30% of one of 1,000. Equivalent axes can differ by as much. Four cases were repeated whole on finer meshes, which moved their gaps by under 1%.", "In the first 63 repeats in Quantum ESPRESSO, with other potentials, PBEsol's 1/ε differed by a median 3%. Soft crystals differed more: KTaO₃'s permittivity was about 330 here and 2,500 there, and BaO's 109 and 75.", "A doped cell is one arrangement, and not an average over them. So the arrangement, and the cell's shape, can decide the sign of a change, and of a trend with the share.", "The learned potential slightly favours polar forms. Of the first 135 cells that were searched again from another seed, two ended lower, by 1 and 4 meV per formula unit. "], "static_permittivity_along_a_b_c": {"r²SCAN+rVV10": [31.0, 31.0, 38.4], "PBEsol": [32.0, 32.0, 39.7], "LDA": [30.0, 30.0, 36.2]}, "mean_static_permittivity": {"r²SCAN+rVV10": 33.5, "PBEsol": 34.6, "LDA": 32.1}, "principal_static_permittivities": {"r²SCAN+rVV10": [14.6, 38.4, 47.4], "PBEsol": [14.7, 39.7, 49.4], "LDA": [15.1, 36.2, 45.0]}, "optical_permittivity_along_a_b_c": {"PBEsol on the r²SCAN+rVV10 structure": [5.45, 5.45, 6.0], "PBEsol": [5.42, 5.42, 5.99], "LDA": [5.53, 5.53, 6.09]}, "along c (the most polarisable axis in PBEsol)": {"static_permittivity's_numerical_range": {"r²SCAN+rVV10": [37.8, 39.1], "PBEsol": [39.0, 40.4], "LDA": [35.7, 36.8]}, "permittivity_between_fields_of_±1_MV_per_cm": {"r²SCAN+rVV10": 38.3, "PBEsol": 39.5, "LDA": 36.1}, "polarisation_gained_in_each_field_uC_per_cm2": {"r²SCAN+rVV10": [3.3, 3.3], "PBEsol": [3.41, 3.41], "LDA": [3.11, 3.11]}, "energy_stored_in_each_field_J_per_cm3": {"r²SCAN+rVV10": [1.64, 1.64], "PBEsol": [1.69, 1.69], "LDA": [1.55, 1.55]}}, "soft_mode_along_a_b_c_per_cm": {"r²SCAN+rVV10": [224, 224, 130], "PBEsol": [216, 216, 125], "LDA": [222, 222, 132]}, "its_share_of_the_ions'_permittivity": {"r²SCAN+rVV10": [0.31, 0.31, 0.14], "PBEsol": [0.27, 0.27, 0.15], "LDA": [0.13, 0.13, 0.1]}, "the_cell's_lowest_and_highest_optical_vibration_per_cm": {"PBEsol": [53, 812]}, "gap_eV": {"r²SCAN+rVV10": 2.87, "PBEsol": 2.51, "LDA": 2.45, "HSE06": 4.09, "dielectric-dependent hybrid": 4.15}, "dielectric-dependent_hybrid's_share_of_exact_exchange": 0.178, "space_group": {"r²SCAN+rVV10": "Imm2, whose arrangement is itself polar", "PBEsol": "Imm2, whose arrangement is itself polar", "LDA": "Imm2, whose arrangement is itself polar"}, "a_b_c_A": {"r²SCAN+rVV10": [4.694, 4.694, 3.106], "PBEsol": [4.705, 4.705, 3.096], "LDA": [4.654, 4.654, 3.075]}, "angles_deg": {"r²SCAN+rVV10": [90.0, 90.0, 85.2], "PBEsol": [90.0, 90.0, 84.9], "LDA": [90.0, 90.0, 85.4]}, "volume_per_formula_unit_A3": {"r²SCAN+rVV10": 34.1, "PBEsol": 34.14, "LDA": 33.18}, "mean_polar_shift_of_Ti_along_a_b_c_A": {"r²SCAN+rVV10": [0.07, 0.07, 0.0], "PBEsol": [0.073, 0.073, 0.0], "LDA": [0.065, 0.065, 0.0]}, "polarisation_of_the_ions'_shifts_by_formal_charges_uC_per_cm2": {"r²SCAN+rVV10": 9.6, "PBEsol": 9.9, "LDA": 8.9}, "what_explains_them_in_r²SCAN+rVV10": {"by_element": {"Ti": {"mean_bond_A": 1.909, "shortest_bond_A": 1.764, "coordination": 5.0, "largest_shift_A": 0.43, "mean_PBEsol_born_charge_along_a_b_c_e": [5.24, 5.24, 5.97]}, "Lu": {"mean_bond_A": 2.177, "shortest_bond_A": 2.149, "coordination": 6.0, "largest_shift_A": 0.12, "mean_PBEsol_born_charge_along_a_b_c_e": [4.03, 4.03, 4.69]}, "O": {"largest_shift_A": 0.21, "mean_PBEsol_born_charge_along_a_b_c_e": [-2.63, -2.63, -3.01]}}, "framework's_bonds": {"ideal": 45, "lost": 0, "new": 0}, "cations_on_the_sites_beside_each_anion_vacancy": ["Ti Ti Ti"], "valence_edge": {"over_the_mean_potential_at_the_oxygen_cores_eV": 122.48, "elements'_shares": {"O": 0.99}}, "conduction_edge": {"over_the_mean_potential_at_the_oxygen_cores_eV": 125.35, "elements'_shares": {"Ti": 0.89, "O": 0.09}}}, "changes": {"from": "rutile TiO₂, stress-free", "1000 over the mean static permittivity": {"r²SCAN+rVV10": 26.8, "PBEsol": 26.8, "LDA": 27.1, "methods_agree_on_the_sign": "yes"}, "the permittivity between fields of ±1 MV/cm along the most polarisable axis": {"r²SCAN+rVV10": -265.7, "PBEsol": -375.5, "LDA": -235.9, "methods_agree_on_the_sign": "yes"}, "the gap, in eV": {"r²SCAN+rVV10": 0.66, "PBEsol": 0.64, "LDA": 0.61, "HSE06": 0.69, "dielectric-dependent hybrid": 1.15, "methods_agree_on_the_sign": "yes"}}, "r²SCAN+rVV10_structure": {"cell_A": [[4.888, 4.889, 0.0], [4.492, -4.492, 0.0], [-4.69, -0.198, -6.212]], "fractional_positions": {"Ti": "0.3631 0.8942 0.7885; 0.0746 0.6058 0.2115; 0.8812 0.3664 0.7329; 0.2955 0.2500 0.5000; 0.6483 0.1336 0.2671; 0.8102 0.7500 0.5000", "Lu": "0.9798 0.9999 0.9997; 0.4801 0.5001 0.0003", "O": "0.3721 0.1509 0.7239; 0.3721 0.5730 0.7239; 0.0722 0.7500 0.5000; 0.1483 0.3491 0.2761; 0.1483 0.9270 0.2761; 0.1615 0.4945 0.9891; 0.8536 0.0588 0.7203; 0.8536 0.6614 0.7203; 0.5577 0.2500 0.5000; 0.9365 0.2500 0.5000; 0.6333 0.4412 0.2797; 0.3062 0.0025 0.0050; 0.6724 0.0055 0.0109; 0.6333 0.8386 0.2797; 0.8012 0.4975 0.9950"}}, "run_times": ["a search with the learned potential PET-MAD, 4 runs (23 atoms): 97 to 162 s each on 16 vCPUs (AMD EPYC, Intel Xeon).", "a search with the learned potential PET-MAD, 4 runs (23 atoms): 162 to 232 s each on 32 vCPUs (AMD EPYC, Intel Xeon).", "PBEsol relaxation in VASP, 15 runs (23 atoms): 57 to 694 s each on 16 vCPUs (AMD EPYC, Intel Xeon).", "PBEsol forces on displaced atoms in VASP, 9 runs (23 atoms): 672 to 1,697 s each on 16 vCPUs (AMD EPYC).", "r²SCAN+rVV10 relaxation in VASP, 7 runs (23 atoms): 374 to 1,292 s each on 16 vCPUs (AMD EPYC, Intel Xeon).", "PBEsol permittivity and Born charges by perturbation theory in VASP, 3 runs (23 atoms): 613 to 1,510 s each on 16 vCPUs (AMD EPYC, Intel Xeon).", "r²SCAN+rVV10 forces on displaced atoms in VASP, 8 runs (23 atoms): 575 to 1,791 s each on 16 vCPUs (AMD EPYC, Intel Xeon).", "LDA relaxation in VASP, 6 runs (23 atoms): 54 to 433 s each on 16 vCPUs (AMD EPYC, Intel Xeon).", "LDA forces on displaced atoms in VASP, 4 runs (23 atoms): 101 to 1,201 s each on 16 vCPUs (AMD EPYC, Intel Xeon).", "r²SCAN+rVV10 relaxation under constant forces in VASP (23 atoms): 908 s on 16 vCPUs (AMD EPYC).", "r²SCAN+rVV10 levels on a fine mesh in VASP (23 atoms): 561 s on 16 vCPUs (AMD EPYC).", "PBEsol relaxation under constant forces in VASP (23 atoms): 224 s on 16 vCPUs (Intel Xeon).", "PBEsol levels on a fine mesh in VASP, 6 runs (23 atoms): 196 to 431 s each on 16 vCPUs (AMD EPYC, Intel Xeon).", "LDA permittivity and Born charges by perturbation theory in VASP (23 atoms): 1,272 s on 16 vCPUs (AMD EPYC).", "LDA relaxation under constant forces in VASP (23 atoms): 254 s on 16 vCPUs (AMD EPYC).", "LDA levels on a fine mesh in VASP (23 atoms): 189 s on 16 vCPUs (Intel Xeon).", "HSE06 single point in VASP, 5 runs (23 atoms): 469 to 827 s each on 32 vCPUs (AMD EPYC, Intel Xeon).", "dielectric-dependent hybrid single point in VASP (23 atoms): 587 s on 32 vCPUs (AMD EPYC).", "a relaxation with the learned potential PET-MAD, 2 runs (23 atoms): 38 to 39 s each on 8 vCPUs (Intel Xeon)."]}